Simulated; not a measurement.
{"formula": "Cu2ZrIn", "space_group": "Fm-3m", "property": "surface energy and work function", "of": {"face": "(1 1 1)", "terminations": ["Cu, with Zr at 0.92 Å beneath it as cut", "In, with Cu at 0.92 Å beneath it as cut"]}, "method": {"name": "r²SCAN on a slab", "program": "dft", "known_error": "In our r²SCAN tests, work functions were 0.2 eV too low on average and up to 0.7 (37 faces of 16 crystals), and five elements' mean surface energies within 21% of measurement; compounds' are untested."}, "notes": ["The surface stress is rough: in our test on one face of a metal, it went from 0.8 to 1.9 N/m with the mesh and the thickness.", "The cut breaks 22.6 Cu–In (2.77 Å), 17.0 Cu–Cu (3.19 Å), 17.0 Zr–In (3.19 Å) and 11.3 Cu–Zr (2.77 Å) bonds per nm², for the two new faces together.", "The slab's two sides differ, so its energy and stress are their means, and any pair of numbers is in the order of the terminations.", "The slab is bare and stoichiometric. A learned potential (PET-OMat) chose its cut and starting positions, from which r²SCAN relaxed it, with its middle held. A reconstruction may have been missed, and no other thickness was tried."], "caution": "Some of these results are doubtful; see the notes after them.", "structure": {"cell": {"a": 6.386}, "sites": [["Cu", "8c", 0.25, 0.25, 0.25], ["Zr", "4a", 0, 0, 0], ["In", "4b", 0.5, 0.5, 0.5]], "relaxed_in": "r²SCAN", "starting_structure": "a measured one from the Crystallography Open Database", "slab": {"atoms": 16, "thickness_A": 14.7, "surface_cell": {"a": 4.52, "b": 4.52, "gamma": 120.0}}}, "values": {"mean_surface_energy_J_per_m2": 1.71, "work_function_eV": [4.93, 4.42], "mean_tensile_surface_stress_averaged_over_directions_N_per_m": 2.2, "outer_atoms_move_out_from_slab_middle_A": [{"Cu": -0.19}, {"In": -0.14}]}, "ground_state": {"method": "r²SCAN", "program": "dft", "energy_above_hull_meV_per_atom": 0, "magnetic_order": "none"}, "notes_on_the_results": {"notes": ["Relaxing moves Cu atoms by up to 1.7 Å, so the values are of a face that has rearranged, and may no longer end as it was cut.", "Another cut of this face gives 1.69 J/m².", "Another cut of this face gives 1.73 J/m², as the mean of its two sides."]}, "run_times": {"this_property": ["The learned potential PET-OMat, first guess at the structure, which DFT may not use (4 atoms): 9 s on 4 vCPUs (Intel Xeon).", "The learned potential PET-OMat, screening and relaxations of candidate slabs, 3 runs (at most 112 atoms): from 28 s (1 face) to 74 s (8 faces) on 16 vCPUs (AMD EPYC), summing to 2.2 min.", "r²SCAN relaxation in a fixed cell, 6 runs (cell with vacuum): from 18 s (16 atoms, 64 k-points, 4 steps) to 73 s (40 atoms, 32 k-points, 5 steps) on 16 vCPUs (AMD EPYC), summing to 3.3 min.", "r²SCAN single point, 4 runs (cell with vacuum): from 21 s (20 atoms, 144 k-points) to 64 s (40 atoms, 72 k-points) on 16 vCPUs (AMD EPYC), summing to 2.8 min.", "r²SCAN single point, 7 runs: from 31 s (4 atoms, 2,592 k-points) to 1.8 min (8 atoms, 1,512 k-points) on 4 vCPUs (AMD EPYC), summing to 7.0 min.", "Together these used 2.7 vCPU-hours.", "These runs were for 6 cuts of its faces together."]}}